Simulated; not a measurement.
{"formula": "Sr2ZnIn3", "space_group": "Pmm2", "property": "Bader charges", "method": {"name": "r²SCAN, with Bader's analysis of the density", "program": "our DFT code", "known_error": "In our tests on over 100 crystals, our DFT code's and VASP's mean charges of an element differed by 0.01 e in the median, and by about 0.3 e at most, in perchlorates, where our DFT code's match a calculation with all the electrons."}, "notes": ["Sites are numbered by element in the order of the structure's list, and are given only where an element's atoms differ by 0.05 e or more.", "A Bader charge is not an oxidation state: in a salt it's usually smaller, and in an alloy it also counts how the atoms share the space.", "Our own script averages the atoms' charges, and gives any maximum of the density on a bond between two like atoms of a non-metal or metalloid to those atoms.", "Electrons between the atoms, as in an electride, count as an atom's unless the density has a maximum there."], "caution": "The crystal's structure or ground state is in some doubt; see the notes after the results.", "structure": {"cell": {"a": 4.211, "b": 4.888, "c": 8.471}, "sites": [["Sr", "1a", 0, 0, 0], ["Sr", "1b", 0, 0.5, 0.4886], ["Zn", "1c", 0.5, 0, 0.3238], ["In", "1c", 0.5, 0, 0.6462], ["In", "1d", 0.5, 0.5, 0.1716], ["In", "1d", 0.5, 0.5, 0.8287]], "relaxed_in": "r²SCAN", "starting_structure": "a calculated one from the Alexandria database"}, "values": {"mean_charges_e": {"Sr": 1.35, "Zn": -0.5, "In": -0.74}, "charges_of_unlike_sites_e": {"In1": -0.71, "In2": -0.78, "In3": -0.72}, "mean_basin_volumes_Å3": {"Sr": 21.0, "Zn": 26.8, "In": 35.2}}, "ground_state": {"method": "r²SCAN", "program": "our DFT code", "energy_above_hull_meV_per_atom": 36, "magnetic_order": "none"}, "notes_on_the_results": {"notes": ["The remaining notes are on the crystal's structure and ground state.", "Another structure of this formula, one from Alexandria in space group Cm, lies 32 meV per atom below the crystal."]}, "run_times": {"this_property": ["Our DFT code, r²SCAN single point with Bader charges (6 atoms, 500 k-points): 24 s on 4 vCPUs (AMD EPYC)."]}}